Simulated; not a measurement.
{"formula": "BaZrO3", "space_group": "Pm-3m", "property": "point defect", "of": {"defect": "La on Ba's site"}, "method": {"name": "r²SCAN supercell at one k-point, searched from several starting structures in PBEsol, relaxed in VASP, given its energies by single points in our DFT code, corrected for its size, and set against HSE06's band edges", "program": "VASP 6.6.1 for the supercells' structures, with our DFT code for their energies, our DFT code for the band edges and the permittivity, and pydefect 0.10.1 for the correction", "known_error": "Twenty donors' levels were 0.15 eV from measured ones on average, but the seven deeper than 0.1 eV were 0.4 off and the worst 1.4; formation energies were 0.5 eV off for Schottky and Frenkel pairs, nearly all in halides, and a like calculation of neutral oxygen vacancies was 0.8 eV off. All those tests but the oxygen vacancies' had VASP's energies for the supercells, and not our DFT code's. The cells weren't relaxed again in our DFT code, which would usually change the energies only slightly."}, "notes": ["Charges from +1 to −1 were calculated, in a supercell of 60 atoms whose images lie 10.3 Å apart. There, at one mean-value k-point, away from Γ, VASP relaxed seven defect structures with PBEsol, and then, with r²SCAN, the best at each charge that the defect held. A relaxation stops, often at its first step in the second functional, once it is predicted to gain under 4 meV more in the first or 8 meV in the second, and that gain is counted. One that runs out of steps may have up to 50 meV left. The size correction (after Kumagai and Oba) uses a static permittivity of 54.", "Where La has a partly filled d or f shell, its levels are less sure, since r²SCAN misplaces such a shell.", "The remaining notes are on the crystal's structure and ground state.", "The gap in r²SCAN is typically 20 to 30% too narrow, by our tests."], "caution": "Some of these results are doubtful; see the notes after them.", "structure": {"cell": {"a": 4.205}, "sites": [["Ba", "1a", 0, 0, 0], ["Zr", "1b", 0.5, 0.5, 0.5], ["O", "3c", 0, 0.5, 0.5]], "relaxed_in": "r²SCAN", "starting_structure": "a measured one from the Crystallography Open Database"}, "values": {"host_band_gap_eV": 4.69, "stable_charges": [1, 0], "further_charges_may_be_stable": true, "transition_levels": [{"charges": "+1/0", "above_valence_band_eV": null, "below_conduction_band_eV": null}], "formation_energy_with_fermi_level_at_valence_band_top_eV": {"+1": -3.73, "0": null}, "formation_energy_with_fermi_level_in_mid_gap_eV": -1.39, "growth_for_these_energies": {"favours_the_defect": "most", "chemical_potentials_from_elements_at_0_K_eV": {"La": -0.5, "Ba": -0.48}, "in_equilibrium_with": ["solid La₂O₃ from the Materials Project", "solid Zr₃O from the Materials Project", "solid La₂Zr₂O₇ from the Materials Project"]}, "unpaired_electrons": {"+1": 0, "0": 1}}, "ground_state": {"method": "r²SCAN", "program": "our DFT code", "energy_above_hull_meV_per_atom": 0, "magnetic_order": "none"}, "notes_on_the_results": {"notes": ["Aligned by the mean electrostatic potential, HSE06's valence-band top lies 0.72 eV below r²SCAN's, and its conduction-band bottom 0.28 eV above r²SCAN's, whose gap is 3.68 eV with the supercell's settings. Unless it is said below, a deep level stays put while those edges move, so its depth changes by that edge's shift.", "The formation energies and levels are from single points in our DFT code with r²SCAN, at the same k-point, on the structures that VASP relaxed: the perfect cell's and the defect's at a charge of +1, and also as the trapped electron distorts it. The elements' energies are our DFT code's too, as the chemical potentials are. The structures, the spins, the orbitals that decide which states count and the relaxation that follows a capture are VASP's. So are r²SCAN's own gap and band edges above.", "It isn't known whether the defect can turn negative.", "At a charge of +1, it has 10 O at 2.52 to 3.16 Å, where Ba had 12 O at 2.97 Å. At a charge of 0 the defect has the localised electron. 94% of its orbital is on one La. The La's 12 bonds to O, of 2.52 to 3.27 Å, change by between −0.32 and +0.42 Å. The La moves 0.32 Å relative to those neighbours.", "The following capture's numbers are only for information, and aren't settled, since the energy of one of its two charges isn't. At a charge of 0 the defect can capture a hole from the valence-band top, which frees 4.18 eV. The atoms then move, by 3.9 amu^½ Å in mass-weighted distance, and give 0.85 eV to phonons, so the emission peaks at 3.33 eV. Of that relaxation, 0.41 eV is the correction for the cell's size, mostly for the ions' polarisation beyond it. The motion and its forces are only those within the cell. By the forces that set off that motion, the phonons' mean energy is 47 meV, and so the Huang–Rhys factor is 18. That makes the band 0.47 eV wide at half its height in the cold, and 0.56 eV at 300 K. The two states' parabolas cross 3.3 eV up, which is the classical barrier to capture without light. Any error in HSE06's gap passes into these energies.", "At a charge of 0 the electron settles on La, whose empty 4f levels r²SCAN puts too low, so that charge's energy and levels aren't settled.", "These numbers aren't settled, and are only for information. With the Fermi level at the valence-band top, the formation energy came out at 0.45 eV at a charge of 0. A localised carrier's energy is from an orbital of the distorted cell without it, and moves with its band edge from r²SCAN to HSE06. Counted from the valence-band top, the runs put the level (+1/0) at 4.18 eV.", "O₂ is taken as no richer than at 1000 K and 1 bar, and all else is at 0 K. With the Fermi level less than 3.73 eV above the valence-band top its energy is below zero, so it would form until it had pushed the Fermi level back.", "Only the nearest neighbours are listed, so longer bonds may be left out. HSE06 often makes so wide a gap too narrow, by a few tenths of an eV or, in the widest, by over 2 eV, so levels may lie further from one edge or both than is given, and one just inside the true gap may be missed. The edges' error also passes into the formation energies of charged states, and of those with a shallow or localised carrier.", "Since r²SCAN puts La's 4f levels too low, the charge of 0 may not be stable at all."]}, "run_times": {"this_property": ["Our DFT code, r²SCAN single point, 4 runs: from 2 s (5 atoms, 128 k-points) to 43 s (60 atoms, 1 k-point, charged cell) on 4 vCPUs, summing to 91 s.", "Our DFT code, HSE06 single point with band energies (5 atoms, 5×5×5 k-mesh, bands at 1 k-point): 8 s on 16 vCPUs (AMD EPYC).", "Our DFT code, r²SCAN single point with band energies, 2 runs (5 atoms, 256 k-points): 4 s (bands at 4 k-points) and 9 s (bands at 22 k-points) on 4 vCPUs.", "Our DFT code, r²SCAN DFPT Γ-point phonons, permittivity and Born charges with their ground state (5 atoms, 128 k-points, 128-point k-mesh for the density and further k-points of its own for the field's response): 17 s on 4 vCPUs (AMD EPYC).", "pydefect, finite-size charge corrections, 13 runs: 2 to 4 s each on 4 vCPUs (AMD EPYC), summing to 32 s.", "Its runs, timed or not, include those on the perfect crystal, and any on an element, but not those behind its hull of competing phases."]}}